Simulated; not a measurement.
{"formula": "CsBaPuO4", "space_group": "I4mm", "property": "effective masses", "method": {"name": "r²SCAN without spin–orbit coupling or phonons, as the bare bands' conductivity masses, averaged over each edge's carriers at 300 K", "program": "The DFT code and BoltzTraP2 26.3.1"}, "notes": ["A carrier's mass is the harmonic mean over directions.", "The distance to the next band is the least at one k-point, among the states within 0.1 eV of the edge.", "The masses are averaged over magnetic domains.", "The moments are held in their order, which a real crystal may have lost at 300 K. Another order, even of nearly the same energy, can halve or double a heavy mass.", "Values are capped at 50 mₑ. A heavier mass is only rough, and the interpolation's noise can make it far too light.", "In reality an actinide's 5f bands are much changed by spin–orbit coupling and by correlation, which are left out, so the figures for any edge that is made of them are only a rough guide.", "The remaining notes are on the crystal's structure and ground state.", "A partly filled 5f shell has several states in r²SCAN, and a calculation can end in one that is up to 0.1 eV per atom above the lowest, with another gap and another ranking of the magnetic orders.", "r²SCAN puts the filled 5f levels of plutonium too high and the empty ones too low, so the real gap may be much wider than r²SCAN's, as it was by 1.5 to 2 eV in our tests of three dioxides.", "r²SCAN can choose the wrong magnetic order, or give one to a crystal that really has none."], "caution": "Some of these results are doubtful; see the notes after them.", "values": {"electron_mass_mₑ": 9.9, "electron_masses_by_direction_mₑ": {"in the ab plane": 6.7, "along c": "over 50"}, "electron_density_of_states_mass_mₑ": 13, "effective_density_of_conduction_states_at_300_K_per_cm3": 1.2e+21, "distance_to_the_next_conduction_band_of_its_spin_eV": 0.15, "hole_mass_mₑ": 4.5, "hole_masses_by_direction_mₑ": {"in the ab plane": 3.0, "along c": "over 50"}, "hole_density_of_states_mass_mₑ": 6.6, "effective_density_of_valence_states_at_300_K_per_cm3": 4.3e+20, "distance_to_the_next_valence_band_of_its_spin_eV": 0.24}, "structure": {"cell": {"a": 4.468, "c": 13.699}, "sites": [["Cs", "2a", 0, 0, 0], ["Ba", "2a", 0, 0, 0.2878], ["Pu", "2a", 0, 0, 0.6495], ["O", "2a", 0, 0, 0.5049], ["O", "2a", 0, 0, 0.7943], ["O", "4b", 0, 0.5, 0.1652]], "relaxed_in": "r²SCAN", "starting_structure": "a calculated one from the Alexandria database"}, "ground_state": {"method": "r²SCAN", "program": "dft", "energy_above_hull_meV_per_atom": 18, "magnetic_order": "antiferromagnetic"}, "notes_on_the_results": {"notes": ["Electrons: 6.65 mₑ in the ab plane and 380 along c, with a harmonic mean of 9.89. Their density-of-states mass, with all bands and valleys, is 13.0 mₑ. At the edge's own wavevector, the next band of its spin lies 0.16 eV higher. Among the states within 0.1 eV of the edge, that vertical distance falls to about 0.15 eV.", "Holes: 2.99 mₑ in the ab plane and 260 along c, with a harmonic mean of 4.45. Their density-of-states mass, with all bands and valleys, is 6.62 mₑ. At the edge's own wavevector, the next band of its spin lies 0.34 eV lower. Among the states within 0.1 eV of the edge, that vertical distance falls to about 0.24 eV.", "The gap of these bands, 0.92 eV, is well under HSE06's, 2.80, so their edges may be other states than the real ones, or have other shapes.", "The magnetic cell is twice as large as the crystal's primitive cell. That folds the bands, so the next band can be the same one, brought from another wavevector.", "The remaining notes are on the crystal's structure and ground state.", "The ground state's moments on plutonium are the spins alone, without the orbital moments that spin–orbit coupling brings. The real moments on plutonium, and their order, may be quite different, or they may vanish.", "In its magnetic order, a distortion shifts atoms by up to 0.03 Å, which is averaged out in the structure that is given."], "on_the_method": {"known_error": "We have no test on magnets or on bands as narrow as its electrons' and holes', whose masses depend strongly on the functional, and whose real carriers often hop as small polarons."}}, "run_times": {"this_property": ["r²SCAN single point with band energies, 6 runs (14 atoms, 144 k-points, spin-polarised): from 51 s (bands at 1 k-point) to 2.4 min (bands at 320 k-points) on 16 vCPUs (Intel Xeon), summing to 10 min.", "BoltzTraP2, band interpolation and Boltzmann transport (14 atoms, 8 bands, 476 irreducible k-points): 11 s on 4 vCPUs (Intel Xeon).", "Together these used 2.8 vCPU-hours."]}}